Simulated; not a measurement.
{"formula": "AgTaO3", "space_group": "R-3c", "property": "infrared spectrum", "method": {"name": "r²SCAN, from the harmonic vibrations at Γ and the Born charges", "program": "dft", "known_error": "In our tests of r²SCAN on 200 measured infrared and Raman lines of 41 crystals, half of the frequencies were within 1.6% and nine in ten within 7%, soft ones worst, but no intensity was compared with a measurement."}, "notes": ["By symmetry, the optical modes are A1g + 4Eg, seen in Raman spectra alone; 3A2u + 5Eu, seen in infrared spectra alone; and 2A1u + 3A2g, seen in neither.", "Only a few kinds of bond are examined in naming a mode's motion, so it may also stretch others.", "The lines are at their harmonic, transverse frequencies, and a negative one is imaginary. Stability away from Γ wasn't calculated. Intensities are areas, averaged over directions and for a mole of the formula as it's written. A relative one has the largest as 100, and is null where symmetry forbids the line. Brackets give the direction of the field that is absorbed. Only the main shares of the kinetic energy are given.", "The values leave out spin–orbit coupling.", "The remaining notes are on the crystal's structure and ground state.", "r²SCAN puts Cu's and Ag's filled d levels too high, so such a compound's gap is typically 0.8 to 1.5 eV too narrow, and can close."], "caution": "Some of these results are doubtful; see the notes after them.", "values": {"infrared_active_lines": 8, "strongest_line_cm-1": 45, "its_intensity_km_per_mol": 2129, "total_intensity_km_per_mol": 9814, "highest_polar_longitudinal_frequency_cm-1": 769, "lines": [{"frequency_cm-1": -14, "symmetry": "A2u (∥ c)", "relative_intensity": 93, "raman_active": false, "kinetic_energy": "O 64%, Ta 32%", "motion": "stretches Ta–O"}, {"frequency_cm-1": 45, "symmetry": "Eu (⊥ c)", "relative_intensity": 100, "raman_active": false, "kinetic_energy": "Ta 50%, O 28%, Ag 21%"}, {"frequency_cm-1": 73, "symmetry": "A2g", "relative_intensity": null, "raman_active": false, "kinetic_energy": "Ag 100%"}, {"frequency_cm-1": 79, "symmetry": "Eg", "relative_intensity": null, "raman_active": true, "kinetic_energy": "O 79%, Ag 21%"}, {"frequency_cm-1": 82, "symmetry": "A2u (∥ c)", "relative_intensity": 13, "raman_active": false, "kinetic_energy": "Ag 64%, O 22%"}, {"frequency_cm-1": 101, "symmetry": "Eg", "relative_intensity": null, "raman_active": true, "kinetic_energy": "Ag 79%, O 21%"}, {"frequency_cm-1": 129, "symmetry": "Eu (⊥ c)", "relative_intensity": 83, "raman_active": false, "kinetic_energy": "O 50%, Ag 45%"}, {"frequency_cm-1": 206, "symmetry": "Eu (⊥ c)", "relative_intensity": 2, "raman_active": false, "kinetic_energy": "O 89%"}, {"frequency_cm-1": 219, "symmetry": "A1g", "relative_intensity": null, "raman_active": true, "kinetic_energy": "O 100%"}, {"frequency_cm-1": 234, "symmetry": "A1u", "relative_intensity": null, "raman_active": false, "kinetic_energy": "Ta 79%, O 21%"}, {"frequency_cm-1": 258, "symmetry": "Eu (⊥ c)", "relative_intensity": 29, "raman_active": false, "kinetic_energy": "Ta 81%, O 19%"}, {"frequency_cm-1": 282, "symmetry": "A1u", "relative_intensity": null, "raman_active": false, "kinetic_energy": "O 79%, Ta 21%"}, {"frequency_cm-1": 395, "symmetry": "A2g", "relative_intensity": null, "raman_active": false, "kinetic_energy": "O 100%"}, {"frequency_cm-1": 422, "symmetry": "Eg", "relative_intensity": null, "raman_active": true, "kinetic_energy": "O 100%"}, {"frequency_cm-1": 507, "symmetry": "A2u (∥ c)", "relative_intensity": 51, "raman_active": false, "kinetic_energy": "O 100%", "motion": "stretches Ta–O"}, {"frequency_cm-1": 524, "symmetry": "Eu (⊥ c)", "relative_intensity": 89, "raman_active": false, "kinetic_energy": "O 100%", "motion": "stretches Ta–O"}, {"frequency_cm-1": 584, "symmetry": "Eg", "relative_intensity": null, "raman_active": true, "kinetic_energy": "O 100%", "motion": "stretches Ta–O"}, {"frequency_cm-1": 927, "symmetry": "A2g", "relative_intensity": null, "raman_active": false, "kinetic_energy": "O 100%", "motion": "stretches Ta–O"}]}, "structure": {"cell": {"a": 5.522, "c": 13.763}, "sites": [["Ag", "6a", 0, 0, 0.25], ["Ta", "6b", 0, 0, 0], ["O", "18e", 0.442, 0, 0.25]], "relaxed_in": "r²SCAN", "starting_structure": "a calculated one from the Materials Project"}, "ground_state": {"method": "r²SCAN", "program": "dft", "energy_above_hull_meV_per_atom": 0, "magnetic_order": "none"}, "notes_on_the_results": {"notes": ["The second strongest line, at 14i cm⁻¹, is 93% as strong as the strongest, so a small error could make them change places.", "The Born charges, as means over directions and each element's atoms, are 1.41 for Ag, 8.60 for Ta and −3.33 for O. A line's dipole needn't follow from the mean Born charges, since their principal values run from −6.33 to −1.77 for O.", "The lowest vibration at Γ, at 14i cm⁻¹, is too near zero to tell whether the crystal would distort."]}, "run_times": {"this_property": ["r²SCAN DFPT Γ-point phonons, permittivity and Born charges with their ground state (10 atoms, 5×5×5 k-mesh, further k-points of its own for the field's response): 20 s on 16 vCPUs (AMD EPYC).", "r²SCAN DFPT Γ-point phonons with their ground state (10 atoms, 8×8×8 k-mesh): 35 s on 16 vCPUs (AMD EPYC).", "Together these used 15 vCPU-minutes."]}}